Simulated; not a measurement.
{"material": "Pm-3m VRh₃(111) on Pnma CoB(001)", "family": "joints between two conductors", "design": {"substrate": "CoB", "film": "VRh3", "fit": 1}, "method": "One abrupt interface between two stoichiometric slabs in vacuum, at 0 K, with the film strained to the substrate. Indices are on the axes of each space group's standard setting. Each crystal was relaxed beforehand in r²SCAN+rVV10 in VASP. The learned potential PET-MAD ranked its faces and endings, and with D3 chose the arrangement, and but for magnetic metals and some other magnets set the film's thinning and inner displacements and each slab's far face, which DFT holds as they are. r²SCAN+rVV10 in our DFT code (PAW, 480 eV, dipole correction) relaxed up to 6 Å on each side of the interface, and the same atoms of each slab alone, for up to three pairs of endings. The values are those of the pair with the highest work of separation less the cost of its two cuts, which is the potential's less what the bare slabs gain in DFT.", "check_against_measurements": {"summary": "The works were compared with published values for 30 pairs. The 6 pairs of solid elements, whose values rest on estimated surface energies, were 0.27 J/m² off (root mean square), but the 24 of a metal on a carbide, nitride or boride, mostly measured as liquid drops and then raised by 28% (the median by which the solid metals' calculated surface energies exceed their liquids' measured surface tensions), were 1.3 J/m² too high on average, and their differences hardly beat predicting none (1.15 against 1.26 J/m²). The work functions of 41 faces, nearly all of elements, were 0.31 eV off, and 0.11 eV too low on average. Works between other compounds, and the distance, are unchecked. About a fifth of the library was added after this comparison: most of its magnets, ordered alloys and semimetals, every crystal of over 24 atoms, and those with Pr, Nd or a noble gas.", "properties": {"work of separation": {"bar": "missed, with an error in a change of 1.18 J/m², against a bar of 0.45 and 1.44 for predicting no change", "least_change_taken_as_resolved": "1.45 J/m²"}, "contact potential": {"bar": "missed, with an error in a change of 0.41 eV, against a bar of 0.30 and 0.82 for predicting no change", "least_change_taken_as_resolved": "0.45 eV"}}}, "warnings": ["Nothing tests whether the two crystals would react, or whether this interface could be grown. Other faces, endings or oxygen contents can give very different values."], "substrate": {"formula": "CoB", "space_group": "Pnma", "lattice_lengths_A": [5.106, 3.041, 3.88], "face": "(001)", "cells_in_the_ending": 1, "outer_planes_before_relaxing": "CoB, CoB at 1.0 Å, CoB at 1.9 Å, CoB at 2.9 Å", "bare_work_function_eV": 4.93}, "film": {"formula": "VRh3", "space_group": "Pm-3m", "lattice_lengths_A": [3.769, 3.769, 3.769], "face": "(111)", "cells_in_the_ending": 1, "outer_planes_before_relaxing": "VRh₃, VRh₃ at 2.2 Å", "note": "The lattice lengths are the unstrained crystal's, and the bare levels the strained film's.", "bare_work_function_eV": 5.32}, "fit": "2 cells of VRh₃(111) on 3 of CoB(001), with [10-1] along [100], in 46.6 Å² and 120 atoms; the film is strained by −1.2% and −4.2% in the plane and +1.6% along its normal", "values": {"work_of_separation_J_per_m2": 4.55, "shortest_distance_across_A": 2.06, "contact_potential_eV": 0.39}, "standard_errors": {"work_of_separation_J_per_m2": 0.03, "contact_potential_eV": 0.17, "shortest_distance_across_A": 0.03}, "definitions": {"work_of_separation_J_per_m2": "The energy to part the interface into two relaxed slabs, with the film still strained.", "shortest_distance_across_A": "The shortest distance between an atom of the substrate and one of the film.", "contact_potential_eV": "The film's work function less the substrate's, on the bare faces that join.", "standard_errors": "Rough allowances for tied endings, a field in a slab, charge in r²SCAN's bands or a semimetal's gap on the k-mesh. They aren't statistical, and leave out the method's own error."}, "search": ["the learned potential PET-MAD, with D3's dispersion, relaxed 32 placings of 2 pairs of endings, and has a work of separation of 4.67 J/m² for this one", "CoB ends, before relaxing and in one cell of its face, in CoB, CoB at 1.0 Å, CoB at 1.9 Å, CoB at 2.9 Å", "VRh₃ ends, before relaxing and in one cell of its face, in VRh₃, VRh₃ at 2.2 Å"], "other_endings": ["in the same DFT with CoB ending in another arrangement of the same planes, which ranks 0.03 J/m² behind: contact potential +0.05 eV and work of separation 4.62 J/m² (its joined cell's furthest atom, of V, moved 0.53 Å)", "another pair of endings ties with the first, in this ranking or in the potential's alone, so its values could have come first"], "bonding": "shortest distance across 2.06 Å (Rh–B, the film's atom first); contacts within 1.17 times their covalent radii and 0.7 Å of both atoms' shortest: Rh–B 10.7 per nm² at 2.06–2.51 Å, V–Co 10.7 per nm² at 2.35–3.02 Å, V–B 8.6 per nm² at 2.38–2.68 Å, Rh–Co 19.3 per nm² at 2.39–2.87 Å", "structure": {"cell_A": [[0.0, 5.106, 0.0], [-9.123, 0.0, 0.0], [0.0, 0.0, 38.4]], "symbols": "B Co Co B B Co Co B B Co Co B B Co Co B B Co Co B B Co Co B B Co Co B B Co Co B B Co Co B B Co Co B B Co Co B B Co Co B B Co Co B B Co Co B B Co Co B B Co Co B B Co Co B B Co Co B V Rh Rh Rh V Rh Rh Rh V Rh Rh Rh V Rh Rh Rh V Rh Rh Rh V Rh Rh Rh V Rh Rh Rh V Rh Rh Rh V Rh Rh Rh V Rh Rh Rh V Rh Rh Rh V Rh Rh Rh", "substrate_atoms": 72, "positions_from_the_learned_potential_A": [[-5.32, 2.39, 7.55], [-3.8, 1.04, 7.54], [-3.8, 3.43, 8.3], [-5.32, 4.9, 8.32], [-3.8, 0.13, 9.31], [-5.32, 1.62, 9.4], [-5.32, 4.19, 10.3], [-3.8, 2.73, 10.3], [-5.32, 2.38, 11.27], [-3.8, 0.91, 11.28], [-3.8, 3.46, 12.22], [-5.32, 4.94, 12.23], [-3.8, 0.17, 13.2], [-5.32, 1.65, 13.21], [-5.31, 4.19, 14.15], [-3.8, 2.72, 14.17], [-5.32, 2.36, 15.13], [-3.79, 0.92, 15.12], [-3.79, 3.45, 16.07], [-5.31, 4.94, 16.07], [-3.81, 0.2, 17.06], [-5.33, 1.59, 17.09], [-5.35, 4.16, 17.91], [-3.78, 2.69, 17.97], [-2.28, 2.39, 7.55], [-0.76, 1.04, 7.54], [-0.76, 3.43, 8.3], [-2.28, 4.9, 8.32], [-0.76, 0.13, 9.31], [-2.28, 1.62, 9.4], [-2.28, 4.19, 10.3], [-0.76, 2.73, 10.3], [-2.28, 2.38, 11.27], [-0.76, 0.91, 11.28], [-0.76, 3.46, 12.22], [-2.28, 4.94, 12.23], [-0.76, 0.17, 13.2], [-2.28, 1.65, 13.21], [-2.28, 4.19, 14.16], [-0.76, 2.72, 14.17], [-2.27, 2.37, 15.14], [-0.76, 0.92, 15.13], [-0.78, 3.46, 16.08], [-2.28, 4.99, 16.09], [-0.76, 0.15, 17.09], [-2.22, 1.64, 17.2], [-2.36, 4.19, 17.95], [-0.78, 2.92, 18.08], [-8.36, 2.39, 7.55], [-6.84, 1.04, 7.54], [-6.84, 3.43, 8.3], [-8.36, 4.9, 8.32], [-6.84, 0.13, 9.31], [-8.36, 1.62, 9.4], [-8.36, 4.19, 10.3], [-6.84, 2.73, 10.3], [-8.36, 2.38, 11.27], [-6.84, 0.91, 11.28], [-6.84, 3.46, 12.22], [-8.36, 4.94, 12.23], [-6.84, 0.17, 13.2], [-8.36, 1.65, 13.21], [-8.37, 4.19, 14.16], [-6.84, 2.72, 14.16], [-8.37, 2.37, 15.14], [-6.86, 0.92, 15.12], [-6.83, 3.43, 16.04], [-8.37, 4.96, 16.05], [-6.84, 0.19, 17.02], [-8.43, 1.63, 17.2], [-8.26, 4.19, 17.84], [-6.81, 2.66, 17.97], [-5.6, 3.11, 30.69], [-3.32, 4.4, 30.86], [-5.58, 0.56, 30.86], [-3.33, 1.82, 30.86], [-4.1, 0.56, 28.81], [-6.38, 4.39, 28.66], [-4.09, 3.11, 28.65], [-6.38, 1.83, 28.66], [-7.16, 0.56, 26.41], [-4.88, 1.83, 26.47], [-7.16, 3.11, 26.48], [-4.88, 4.39, 26.47], [-5.65, 3.1, 24.36], [-3.38, 4.39, 24.28], [-5.66, 0.56, 24.27], [-3.37, 1.84, 24.29], [-4.07, 0.6, 22.15], [-6.51, 4.19, 22.27], [-4.19, 3.07, 22.08], [-6.41, 1.64, 21.84], [-7.15, 0.73, 19.31], [-4.94, 2.16, 19.59], [-2.74, 0.67, 19.84], [-5.08, 4.74, 20.22], [-1.03, 0.56, 30.69], [-7.88, 1.85, 30.86], [-1.01, 3.11, 30.86], [-7.89, 4.38, 30.86], [-8.66, 3.11, 28.81], [-1.82, 1.84, 28.66], [-8.65, 0.56, 28.65], [-1.82, 4.38, 28.66], [-2.59, 3.11, 26.41], [-0.32, 4.39, 26.47], [-2.6, 0.56, 26.48], [-0.32, 1.83, 26.47], [-1.05, 0.57, 24.31], [-7.92, 1.86, 24.19], [-1.09, 3.12, 24.26], [-7.96, 4.42, 24.35], [-8.75, 3.03, 21.93], [-1.85, 1.82, 22.06], [-8.73, 0.47, 22.07], [-1.93, 4.39, 22.07], [-2.67, 3.11, 20.0], [-0.52, 4.37, 19.84], [-7.26, 3.31, 19.94], [-0.3, 1.78, 19.75]], "relaxed_positions_A": [[-5.32, 2.39, 7.55], [-3.8, 1.04, 7.54], [-3.8, 3.43, 8.3], [-5.32, 4.9, 8.32], [-3.8, 0.13, 9.31], [-5.32, 1.62, 9.4], [-5.32, 4.19, 10.3], [-3.8, 2.73, 10.3], [-5.32, 2.38, 11.27], [-3.8, 0.91, 11.28], [-3.8, 3.46, 12.22], [-5.32, 4.94, 12.23], [-3.8, 0.17, 13.2], [-5.32, 1.65, 13.21], [-5.31, 4.2, 14.15], [-3.8, 2.72, 14.17], [-5.32, 2.38, 15.14], [-3.79, 0.91, 15.15], [-3.79, 3.44, 16.08], [-5.32, 4.94, 16.07], [-3.8, 0.21, 17.06], [-5.35, 1.59, 17.11], [-5.34, 4.17, 17.92], [-3.77, 2.62, 17.98], [-2.28, 2.39, 7.55], [-0.76, 1.04, 7.54], [-0.76, 3.43, 8.3], [-2.28, 4.9, 8.32], [-0.76, 0.13, 9.31], [-2.28, 1.62, 9.4], [-2.28, 4.19, 10.3], [-0.76, 2.73, 10.3], [-2.28, 2.38, 11.27], [-0.76, 0.91, 11.28], [-0.76, 3.46, 12.22], [-2.28, 4.94, 12.23], [-0.76, 0.17, 13.2], [-2.28, 1.65, 13.21], [-2.28, 4.2, 14.16], [-0.76, 2.71, 14.17], [-2.27, 2.37, 15.16], [-0.75, 0.9, 15.15], [-0.79, 3.45, 16.1], [-2.28, 4.98, 16.08], [-0.76, 0.12, 17.11], [-2.19, 1.63, 17.22], [-2.38, 4.22, 17.97], [-0.79, 2.94, 18.12], [-8.36, 2.39, 7.55], [-6.84, 1.04, 7.54], [-6.84, 3.43, 8.3], [-8.36, 4.9, 8.32], [-6.84, 0.13, 9.31], [-8.36, 1.62, 9.4], [-8.36, 4.19, 10.3], [-6.84, 2.73, 10.3], [-8.36, 2.38, 11.27], [-6.84, 0.91, 11.28], [-6.84, 3.46, 12.22], [-8.36, 4.94, 12.23], [-6.84, 0.17, 13.2], [-8.36, 1.65, 13.21], [-8.37, 4.19, 14.16], [-6.84, 2.72, 14.16], [-8.38, 2.38, 15.16], [-6.86, 0.91, 15.14], [-6.82, 3.42, 16.05], [-8.37, 4.96, 16.06], [-6.84, 0.18, 17.03], [-8.43, 1.63, 17.26], [-8.26, 4.18, 17.86], [-6.82, 2.65, 18.0], [-5.6, 3.12, 30.75], [-3.33, 4.41, 30.91], [-5.58, 0.57, 30.92], [-3.33, 1.83, 30.91], [-4.1, 0.57, 28.86], [-6.39, 4.4, 28.72], [-4.1, 3.12, 28.71], [-6.39, 1.84, 28.71], [-7.16, 0.57, 26.46], [-4.89, 1.84, 26.53], [-7.17, 3.12, 26.53], [-4.89, 4.4, 26.53], [-5.66, 3.11, 24.38], [-3.39, 4.4, 24.32], [-5.67, 0.58, 24.33], [-3.37, 1.85, 24.33], [-4.08, 0.62, 22.17], [-6.5, 4.23, 22.31], [-4.18, 3.08, 22.09], [-6.42, 1.66, 21.89], [-7.16, 0.72, 19.36], [-4.95, 2.17, 19.61], [-2.72, 0.67, 19.88], [-5.07, 4.74, 20.23], [-1.04, 0.57, 30.75], [-7.89, 1.86, 30.91], [-1.02, 3.12, 30.92], [-7.89, 4.39, 30.91], [-8.66, 3.12, 28.86], [-1.83, 1.85, 28.72], [-8.66, 0.57, 28.71], [-1.82, 4.39, 28.71], [-2.6, 3.12, 26.46], [-0.32, 4.4, 26.53], [-2.6, 0.57, 26.53], [-0.32, 1.84, 26.53], [-1.06, 0.58, 24.34], [-7.93, 1.87, 24.26], [-1.1, 3.13, 24.31], [-7.96, 4.42, 24.39], [-8.73, 3.06, 21.98], [-1.85, 1.86, 22.09], [-8.74, 0.5, 22.14], [-1.94, 4.42, 22.11], [-2.66, 3.11, 20.03], [-0.51, 4.39, 19.87], [-7.26, 3.31, 19.98], [-0.31, 1.8, 19.79]], "largest_force_eV_per_A": 0.025}, "run_times": ["structure search with the learned potential PET-MAD and D3 (120 atoms): 251 s on 16 vCPUs (AMD EPYC).", "r²SCAN+rVV10 relaxation of a slab in our DFT code, 5 runs (48 to 120 atoms): 54 to 369 s each on 16 vCPUs (AMD EPYC, Intel Xeon).", "r²SCAN+rVV10 single point of a slab in our DFT code, 5 runs (48 to 120 atoms): 28 to 338 s each on 16 vCPUs (AMD EPYC, Intel Xeon)."]}